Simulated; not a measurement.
{"formula": "Cs2NaTlF6", "space_group": "Fm-3m", "property": "band gap", "method": {"name": "HSE06, without phonons or spin–orbit coupling, but for the values that name the coupling", "program": "dft", "known_error": "In our tests on ten ionic halides to which it gave 4 to 6 eV, HSE06 was 1.1 to 2.6 eV narrower than the measured band gap."}, "notes": ["The change that spin–orbit coupling makes to the gap is from HSE06 made self-consistent with it."], "structure": {"cell": {"a": 8.99}, "sites": [["Cs", "8c", 0.25, 0.25, 0.25], ["Na", "4a", 0, 0, 0], ["Tl", "4b", 0.5, 0.5, 0.5], ["F", "24e", 0.2576, 0, 0]], "relaxed_in": "r²SCAN", "starting_structure": "a calculated one from the Materials Project"}, "values": {"band_gap_eV": 5.66, "gap_type": "direct", "valence_top_at": "Γ", "conduction_bottom_at": "Γ", "least_direct_gap_eV": 5.66, "band_gap_with_spin_orbit_eV": 5.64, "least_direct_gap_with_spin_orbit_eV": 5.64}, "ground_state": {"method": "r²SCAN", "program": "dft", "energy_above_hull_meV_per_atom": 0, "band_gap_eV": 4.39, "band_gap_with_spin_orbit_eV": 4.37, "magnetic_order": "none"}, "run_times": {"this_property": ["HSE06 single point with band energies (10 atoms, 3×3×3 k-mesh, bands at 3 k-points): 10 s on 16 vCPUs (AMD EPYC).", "HSE06 single point (10 atoms, 3×3×3 k-mesh): 8 s on 16 vCPUs (AMD EPYC).", "HSE06+SOC single point (10 atoms, 3×3×3 k-mesh): 27 s on 16 vCPUs (AMD EPYC).", "Together these used 12 vCPU-minutes."]}}